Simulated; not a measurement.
{"formula": "ScIr2Si2", "space_group": "P4/nmm", "property": "electric field gradients and quadrupole couplings", "method": {"name": "r²SCAN", "program": "dft", "known_error": "These runs use's own PAW data, which differ from the ground state's."}, "notes": ["The gradients are for atoms at rest. Vzz is the tensor's principal value of largest size. A coupling is the size of eQVzz/h, for the isotope's tabulated quadrupole moment Q (Stone, IAEA, INDC(NDS)-0833, 2021). A site's number counts its element's sites in the structure's order.", "Spin–orbit coupling is left out, which can move the gradients at and beside Ir. In our tests it moved some heavy elements' by next to nothing, and Bi's in Bi₂Se₃ by over half."], "caution": "Some of these results are doubtful; see the notes after them.", "values": {"sites": {"Sc": {"Vzz_1e21_V_per_m2": 1.98, "asymmetry": 0.0, "isotope": "45Sc", "quadrupole_coupling_size_MHz": 10.6, "highest_NQR_line_MHz": 2.26}, "Ir1": {"Vzz_1e21_V_per_m2": 18.7, "asymmetry": 0.0, "Vzz_axis": "along c", "isotope": "191Ir", "quadrupole_coupling_size_MHz": 370, "highest_NQR_line_MHz": 185}, "Ir2": {"Vzz_1e21_V_per_m2": -2.87, "asymmetry": 0.0, "Vzz_axis": "along c (towards a neighbouring Si)", "isotope": "191Ir", "quadrupole_coupling_size_MHz": 56.6, "highest_NQR_line_MHz": 28.3}, "Si1": {"Vzz_1e21_V_per_m2": -1.24, "asymmetry": 0.0}, "Si2": {"Vzz_1e21_V_per_m2": -2.57, "asymmetry": 0.0}}}, "structure": {"origin_choice": 2, "cell": {"a": 4.019, "c": 9.784}, "sites": [["Sc", "2c", 0.25, 0.25, 0.2515], ["Ir", "2a", 0.75, 0.25, 0], ["Ir", "2c", 0.25, 0.25, 0.6323], ["Si", "2b", 0.75, 0.25, 0.5], ["Si", "2c", 0.25, 0.25, 0.8683]], "relaxed_in": "r²SCAN", "starting_structure": "a calculated one from the Alexandria database"}, "ground_state": {"method": "r²SCAN", "program": "dft", "energy_above_hull_meV_per_atom": 26, "magnetic_order": "none"}, "notes_on_the_results": {"notes": ["At Ir2, a coarser mesh of k-points changes the gradient by 16%.", "By Löwdin's projections in the DFT code, Ir1's d orbitals hold 8.14 electrons, and dxy + dx²−y² − (dxz + dyz)/2 − dz² is −0.18, with z along the axis of Vzz; Ir2's d orbitals hold 8.20 electrons, and dxy + dx²−y² − (dxz + dyz)/2 − dz² is 0.00, with z along the axis of Vzz. These counts move charge from anions to cations, so they compare only between sites with like neighbours, and to about 0.03 electron. A positive imbalance makes Vzz more positive, but uneven p orbitals, which aren't counted, often outweigh it.", "The gradient at Ir1 and Ir2 is less sure than the known error says.", "At Sc, Si1 and Si2, a coarser mesh of k-points may change the gradient by up to a quarter, or by 0.04 × 10²¹ V/m² where it is small.", "The remaining notes are on the crystal's structure and ground state.", "The crystal lies 26 meV per atom above another structure of this formula, one built by analogy with a form of YIr₂Si₂, in space group I4/mmm."]}, "run_times": {"this_property": ["r²SCAN single point with electric field gradients (10 atoms, 2,400 k-points): 35 s on 4 vCPUs (Intel Xeon).", "r²SCAN single point with electric field gradients on a coarser k-mesh as a check (10 atoms, 1,152 k-points): 34 s on 4 vCPUs (Intel Xeon).", "r²SCAN single point (10 atoms, 576 k-points): 20 s on 4 vCPUs (Intel Xeon).", "Together these used 5.9 vCPU-minutes."]}}